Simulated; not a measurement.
{"series": "P on Al's site in different crystals", "what_changes": "the host, in order of its band gap", "about": "These values are gathered from the members' own records, and the series may have further members that aren't given here. A pair of members is compared in the methods that have both. The methods disagree on it if two put it in opposite orders, each by more than any stated margin, and it's otherwise too close to tell if one is within that margin. Signs are counted likewise. A percentage is null where the mean size is within the margin. Agreement between methods doesn't show that they're right.", "quantities": [{"quantity": "the donor level, at which it stops being positive, in eV below the conduction-band bottom", "methods_and_checks": ["Each member is one guest atom in a supercell at one k-point, corrected for the cell's size, and usually by a larger cell in r²SCAN, which in narrow gaps has four. With VASP its structures were searched for in PBEsol and relaxed in r²SCAN, with rVV10 where that is named. The hybrids HSE06 and DD-RSH-CAM, in our DFT code, start mainly from those and from each other's, and r²SCAN's levels are set against HSE06's band edges, so the three aren't independent. Spin–orbit coupling is left out. Where an element has several sites, members may be on different ones. A value that isn't settled is left out, and the members' own records have further doubts. On 104 measured levels r²SCAN was 14% of the gap off on average, which passed our mark. It missed on 3d metals on a site and in Ge. On 105 measured levels HSE06 was 13% of the gap off on average, which passed our mark. It missed on 3d metals on a site, on interstitials and in Ge. On 98 measured levels DD-RSH-CAM was 16% of the gap off on average, which passed our mark. It missed on 3d metals on a site, on interstitials, in Ge, on single acceptors, on interstitial hydrogen and on 3d metals. The tests of the method as it's run here weren't blind: the calculation, and our rules for which values count, were refined after results on those cases had been seen, though nothing was fitted to them. In earlier blind tests against measurement, all three passed our mark on hydrogen and missed it on single donors, and r²SCAN passed it on 3d metals and missed it on single acceptors. A level in the gap is never negative, so the tally of signs says nothing here."], "members": [{"member": "In3AlAs4 (P-43m)", "r²SCAN+rVV10": 0.15, "HSE06": 0.12, "DD-RSH-CAM": 0.19}, {"member": "GaAlSb2 (P-4m2)", "r²SCAN+rVV10": 0.38, "HSE06": 0.39, "DD-RSH-CAM": 0.49}, {"member": "Al2SbAs (P-4m2)", "r²SCAN+rVV10": 0.62, "HSE06": 0.64, "DD-RSH-CAM": 0.7}, {"member": "Ga7AlAs8 (F-43m)", "r²SCAN": 0.48, "HSE06": 0.42, "DD-RSH-CAM": 0.64}, {"member": "Al4Sb3As (P-43m)", "r²SCAN+rVV10": 0.73, "HSE06": 0.78, "DD-RSH-CAM": 0.81}, {"member": "Ga3AlAs4 (P-43m)", "r²SCAN": 0.64, "HSE06": 0.67, "DD-RSH-CAM": 0.84}, {"member": "Al8SbAs7 (F-43m)", "r²SCAN": 0.59, "HSE06": 0.6, "DD-RSH-CAM": 0.67}, {"member": "AlSb (F-43m)", "r²SCAN+rVV10": 0.98, "HSE06": 1.03, "DD-RSH-CAM": 1.06}, {"member": "GaAlAs2 (P-4m2)", "r²SCAN": 0.73, "HSE06": 0.77, "DD-RSH-CAM": 0.87}, {"member": "AlAs (F-43m)", "r²SCAN": 0.86, "HSE06": 0.85, "DD-RSH-CAM": 0.92}, {"member": "InAl3As4 (P-43m)", "r²SCAN": 1.04, "HSE06": 0.99, "DD-RSH-CAM": 1.06}, {"member": "YAl3N4 (Cm)", "note": "It is (+2/0) in r²SCAN. It isn't settled in HSE06 and DD-RSH-CAM.", "r²SCAN": 1.18}, {"member": "InAl7N8 (Cm)", "note": "It is (+2/0) in each method.", "r²SCAN": 0.95, "HSE06": 0.99, "DD-RSH-CAM": 1.11}, {"member": "LaAlO3 (R-3c)", "note": "It is (+2/0) in HSE06 and DD-RSH-CAM. It isn't settled in r²SCAN. It has no larger supercell.", "HSE06": 0.79, "DD-RSH-CAM": 1.02}, {"member": "GaAl7N8 (Cm)", "note": "It is (+2/0) in each method.", "r²SCAN": 1.22, "HSE06": 1.29, "DD-RSH-CAM": 1.44}, {"member": "ScAl7N8 (Cm)", "note": "It is (+2/0) in each method.", "r²SCAN": 1.58, "HSE06": 1.61, "DD-RSH-CAM": 1.72}, {"member": "AlN (P6_3mc)", "note": "It is (+2/0) in each method.", "r²SCAN": 1.54, "HSE06": 1.6, "DD-RSH-CAM": 1.75}, {"member": "Y3Al5O12 (Ia-3d)", "note": "It is (+2/0) in each method.", "r²SCAN": 1.1, "HSE06": 1.11, "DD-RSH-CAM": 1.56}, {"member": "MgAl2O4 (Fd-3m)", "note": "It is (+2/0) in each method.", "r²SCAN": 2.54, "HSE06": 2.51, "DD-RSH-CAM": 3.13}, {"member": "Al2O3 (R-3c)", "note": "It is (+2/0) in each method. It was also given starting structures that our other runs suggested, which other members may have lacked.", "r²SCAN": 3.37, "HSE06": 3.38, "DD-RSH-CAM": 3.93}], "agreement": {"margin": 0.05, "all methods": {"on_each_member's_sign": {"agree": 19, "disagree": 0}, "on_each_pair's_order": {"agree": 152, "disagree": 2, "too_close_to_tell": 17}}, "DD-RSH-CAM against HSE06": {"on_each_member's_sign": {"agree": 19, "disagree": 0}, "on_each_pair's_order": {"agree": 153, "disagree": 2, "too_close_to_tell": 16}, "mean_difference": 0.177, "mean_absolute_difference_as_percent_of_the_mean_size": 16.4, "mean_absolute_difference_in_changes_between_members_as_percent_of_their_mean_size": 21.9}, "r²SCAN against HSE06": {"on_each_member's_sign": {"agree": 13, "disagree": 0}, "on_each_pair's_order": {"agree": 75, "disagree": 0, "too_close_to_tell": 3}, "mean_difference": -0.0115, "mean_absolute_difference_as_percent_of_the_mean_size": 2.7, "mean_absolute_difference_in_changes_between_members_as_percent_of_their_mean_size": 5.3}, "r²SCAN+rVV10 against HSE06": {"on_each_member's_sign": {"agree": 5, "disagree": 0}, "on_each_pair's_order": {"agree": 10, "disagree": 0}, "mean_difference": -0.02, "mean_absolute_difference_as_percent_of_the_mean_size": 5.4, "mean_absolute_difference_in_changes_between_members_as_percent_of_their_mean_size": 9.0}}}, {"quantity": "the acceptor level, at which it turns negative, in eV above the valence-band top", "methods_and_checks": ["Each member is one guest atom in a supercell at one k-point, corrected for the cell's size, and usually by a larger cell in r²SCAN, which in narrow gaps has four. With VASP its structures were searched for in PBEsol and relaxed in r²SCAN, with rVV10 where that is named. The hybrids HSE06 and DD-RSH-CAM, in our DFT code, start mainly from those and from each other's, and r²SCAN's levels are set against HSE06's band edges, so the three aren't independent. Spin–orbit coupling is left out. Where an element has several sites, members may be on different ones. A value that isn't settled is left out, and the members' own records have further doubts. On 104 measured levels r²SCAN was 14% of the gap off on average, which passed our mark. It missed on 3d metals on a site and in Ge. On 105 measured levels HSE06 was 13% of the gap off on average, which passed our mark. It missed on 3d metals on a site, on interstitials and in Ge. On 98 measured levels DD-RSH-CAM was 16% of the gap off on average, which passed our mark. It missed on 3d metals on a site, on interstitials, in Ge, on single acceptors, on interstitial hydrogen and on 3d metals. The tests of the method as it's run here weren't blind: the calculation, and our rules for which values count, were refined after results on those cases had been seen, though nothing was fitted to them. In earlier blind tests against measurement, all three passed our mark on hydrogen and missed it on single donors, and r²SCAN passed it on 3d metals and missed it on single acceptors. A level in the gap is never negative, so the tally of signs says nothing here."], "members": [{"member": "In3AlAs4 (P-43m)", "note": "None was found in each method."}, {"member": "GaAlSb2 (P-4m2)", "note": "None was found in each method."}, {"member": "Al2SbAs (P-4m2)", "note": "None was found in each method."}, {"member": "Ga7AlAs8 (F-43m)", "note": "None was found in r²SCAN and HSE06.", "DD-RSH-CAM": 1.62}, {"member": "Al4Sb3As (P-43m)", "note": "None was found in each method."}, {"member": "Ga3AlAs4 (P-43m)", "note": "None was found in HSE06.", "r²SCAN": 1.65, "DD-RSH-CAM": 1.8}, {"member": "Al8SbAs7 (F-43m)", "note": "None was found in each method."}, {"member": "AlSb (F-43m)", "r²SCAN+rVV10": 1.62, "HSE06": 1.6, "DD-RSH-CAM": 1.64}, {"member": "GaAlAs2 (P-4m2)", "note": "None was found in HSE06.", "r²SCAN": 1.77, "DD-RSH-CAM": 1.9}, {"member": "AlAs (F-43m)", "r²SCAN": 1.96, "HSE06": 1.95, "DD-RSH-CAM": 2.06}, {"member": "InAl3As4 (P-43m)", "r²SCAN": 1.73, "HSE06": 1.69, "DD-RSH-CAM": 1.79}, {"member": "YAl3N4 (Cm)", "note": "It is (0/−2) in r²SCAN. It isn't settled in HSE06 and DD-RSH-CAM.", "r²SCAN": 3.32}, {"member": "InAl7N8 (Cm)", "note": "It is (0/−2) in each method.", "r²SCAN": 4.32, "HSE06": 4.28, "DD-RSH-CAM": 4.81}, {"member": "LaAlO3 (R-3c)", "note": "None is counted, though there may be one, in HSE06 and DD-RSH-CAM. It isn't settled in r²SCAN. It has no larger supercell."}, {"member": "GaAl7N8 (Cm)", "note": "It is (0/−2) in each method.", "r²SCAN": 4.76, "HSE06": 4.69, "DD-RSH-CAM": 5.27}, {"member": "ScAl7N8 (Cm)", "r²SCAN": 4.34, "HSE06": 4.41, "DD-RSH-CAM": 4.88}, {"member": "AlN (P6_3mc)", "note": "It is (0/−2) in each method.", "r²SCAN": 4.77, "HSE06": 4.71, "DD-RSH-CAM": 5.33}, {"member": "Y3Al5O12 (Ia-3d)", "note": "None is counted, though there may be one, in each method."}, {"member": "MgAl2O4 (Fd-3m)", "note": "None is counted, though there may be one, in each method."}, {"member": "Al2O3 (R-3c)", "note": "It is (0/−2) in DD-RSH-CAM. It was also given starting structures that our other runs suggested, which other members may have lacked.", "r²SCAN": 6.05, "HSE06": 6.11, "DD-RSH-CAM": 7.44}], "agreement": {"margin": 0.05, "all methods": {"on_each_member's_sign": {"agree": 10, "disagree": 0}, "on_each_pair's_order": {"agree": 39, "disagree": 0, "too_close_to_tell": 4}}, "r²SCAN against DD-RSH-CAM": {"on_each_member's_sign": {"agree": 9, "disagree": 0}, "on_each_pair's_order": {"agree": 32, "disagree": 0, "too_close_to_tell": 4}, "mean_difference": -0.437, "mean_absolute_difference_as_percent_of_the_mean_size": 11.1, "mean_absolute_difference_in_changes_between_members_as_percent_of_their_mean_size": 18.4}, "HSE06 against DD-RSH-CAM": {"on_each_member's_sign": {"agree": 8, "disagree": 0}, "on_each_pair's_order": {"agree": 27, "disagree": 0, "too_close_to_tell": 1}, "mean_difference": -0.472, "mean_absolute_difference_as_percent_of_the_mean_size": 11.4, "mean_absolute_difference_in_changes_between_members_as_percent_of_their_mean_size": 19.3}}}, {"quantity": "formation energy from the elements at 0 K, with the Fermi level in mid-gap, in eV", "methods_and_checks": ["The guest comes from its element at 0 K, and any atom that it replaces returns to its own, so no compound limits their chemical potentials. The Fermi level is in the middle of HSE06's gap, and each method has its own lowest charge there. The elements have r²SCAN's structures and magnetic orders in each method, but for weak moments and moves worth under 0.05 eV, and any change that r²SCAN found in a larger supercell is added in each. Unless it's noted otherwise, the r²SCAN and rev-vdW-DF2 values are VASP's, shifted by our DFT code's difference from it on single points in r²SCAN. The HSE06 value comes from the same code and supercells as its levels, with no dispersion forces. The rev-vdW-DF2 value comes from single points in VASP on r²SCAN's structures and spins, at each charge within 0.5 eV of the lowest in r²SCAN. HSE06's and rev-vdW-DF2's formation energies haven't been checked against measurements."], "members": [{"member": "In3AlAs4 (P-43m)", "r²SCAN+rVV10": 2.69, "HSE06": 2.63, "rev-vdW-DF2": 2.36}, {"member": "GaAlSb2 (P-4m2)", "r²SCAN+rVV10": 2.11, "HSE06": 2.28, "rev-vdW-DF2": 1.91}, {"member": "Al2SbAs (P-4m2)", "note": "The charge in mid-gap is +1 in r²SCAN+rVV10, +1 in HSE06, 0 in rev-vdW-DF2.", "r²SCAN+rVV10": 2.32, "HSE06": 2.46, "rev-vdW-DF2": 2.06}, {"member": "Ga7AlAs8 (F-43m)", "r²SCAN": 3.05, "HSE06": 3.07, "rev-vdW-DF2": 2.67}, {"member": "Al4Sb3As (P-43m)", "r²SCAN+rVV10": 2.19, "HSE06": 2.28, "rev-vdW-DF2": 1.93}, {"member": "Ga3AlAs4 (P-43m)", "r²SCAN": 3.06, "HSE06": 3.09, "rev-vdW-DF2": 2.71}, {"member": "Al8SbAs7 (F-43m)", "r²SCAN": 2.52, "HSE06": 2.59, "rev-vdW-DF2": 2.23}, {"member": "AlSb (F-43m)", "r²SCAN+rVV10": 2.22, "HSE06": 2.35, "rev-vdW-DF2": 1.92}, {"member": "GaAlAs2 (P-4m2)", "r²SCAN": 3.06, "HSE06": 3.08, "rev-vdW-DF2": 2.71}, {"member": "AlAs (F-43m)", "r²SCAN": 2.97, "HSE06": 3.0, "rev-vdW-DF2": 2.64}, {"member": "InAl3As4 (P-43m)", "note": "The charge in mid-gap is +1 in r²SCAN, +1 in HSE06, 0 in rev-vdW-DF2.", "r²SCAN": 3.17, "HSE06": 3.22, "rev-vdW-DF2": 2.79}, {"member": "YAl3N4 (Cm)", "r²SCAN": 1.98, "HSE06": 1.82, "rev-vdW-DF2": 2.27}, {"member": "InAl7N8 (Cm)", "r²SCAN": 2.96, "HSE06": 2.88, "rev-vdW-DF2": 2.96}, {"member": "Al7BN8 (Cm)", "r²SCAN": 2.01, "HSE06": 1.9, "rev-vdW-DF2": 2.18}, {"member": "LaAlO3 (R-3c)", "note": "It has no larger supercell.", "r²SCAN": 3.68, "HSE06": 3.56, "rev-vdW-DF2": 3.64}, {"member": "GaAl7N8 (Cm)", "r²SCAN": 3.23, "HSE06": 3.14, "rev-vdW-DF2": 3.23}, {"member": "ScAl7N8 (Cm)", "r²SCAN": 3.05, "HSE06": 2.91, "rev-vdW-DF2": 3.07}, {"member": "AlN (P6_3mc)", "r²SCAN": 3.47, "HSE06": 3.37, "rev-vdW-DF2": 3.47}, {"member": "Y3Al5O12 (Ia-3d)", "r²SCAN": 2.0, "HSE06": 1.72, "rev-vdW-DF2": 2.19}, {"member": "MgAl2O4 (Fd-3m)", "r²SCAN": 5.12, "HSE06": 4.87, "rev-vdW-DF2": 4.85}, {"member": "Al2O3 (R-3c)", "note": "It was also given starting structures that our other runs suggested, which other members may have lacked.", "r²SCAN": 6.51, "HSE06": 6.37, "rev-vdW-DF2": 6.2}], "agreement": {"margin": 0.1, "all methods": {"on_each_member's_sign": {"agree": 21, "disagree": 0}, "on_each_pair's_order": {"agree": 163, "disagree": 21, "too_close_to_tell": 26}}, "rev-vdW-DF2 against HSE06": {"on_each_member's_sign": {"agree": 21, "disagree": 0}, "on_each_pair's_order": {"agree": 164, "disagree": 21, "too_close_to_tell": 25}, "mean_difference": -0.124, "mean_absolute_difference_as_percent_of_the_mean_size": 9.6, "mean_absolute_difference_in_changes_between_members_as_percent_of_their_mean_size": 32.4}, "r²SCAN against HSE06": {"on_each_member's_sign": {"agree": 16, "disagree": 0}, "on_each_pair's_order": {"agree": 98, "disagree": 0, "too_close_to_tell": 22}, "mean_difference": 0.0781, "mean_absolute_difference_as_percent_of_the_mean_size": 3.3, "mean_absolute_difference_in_changes_between_members_as_percent_of_their_mean_size": 10.6}, "r²SCAN+rVV10 against HSE06": {"on_each_member's_sign": {"agree": 5, "disagree": 0}, "on_each_pair's_order": {"agree": 6, "disagree": 0, "too_close_to_tell": 4}, "mean_difference": -0.094, "mean_absolute_difference_as_percent_of_the_mean_size": 4.9, "mean_absolute_difference_in_changes_between_members_as_percent_of_their_mean_size": 58.0}}}]}